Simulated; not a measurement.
{"formula": "FrMoBr6", "space_group": "C2/c", "property": "Bader charges", "method": {"name": "r²SCAN+U+rVV10 (U = 2.7 eV on Mo), with Bader's analysis of the density", "program": "our DFT code", "known_error": "In our tests on over 100 crystals, our DFT code's and VASP's mean charges of an element differed by 0.01 e in the median, and by about 0.3 e at most, in perchlorates, where our DFT code's match a calculation with all the electrons."}, "notes": ["A Bader charge is not an oxidation state: in a salt it's usually smaller, and in an alloy it also counts how the atoms share the space.", "Our own script averages the atoms' charges, and gives any maximum of the density on a bond between two like atoms of a non-metal or metalloid to those atoms.", "The values leave out spin–orbit coupling.", "The remaining notes are on the crystal's structure and ground state.", "Nearly all the compounds of Fr from which the hull is built are copies of like elements' compounds, so a missing competing phase is likelier than usual.", "r²SCAN+U+rVV10 can choose the wrong magnetic order, or give one to a crystal that really has none."], "caution": "The crystal's structure or ground state is in some doubt; see the notes after the results.", "structure": {"cell": {"a": 12.551, "b": 6.532, "c": 12.903, "beta": 101.35}, "sites": [["Fr", "4e", 0, 0.0987, 0.25], ["Mo", "4c", 0.25, 0.25, 0], ["Br", "8f", 0.0767, 0.3976, 0.8981], ["Br", "8f", 0.1502, 0.0666, 0.5376], ["Br", "8f", 0.2127, 0.4174, 0.1653]], "relaxed_in": "r²SCAN+U+rVV10 (U = 2.7 eV on Mo)", "starting_structure": "a guess, made by putting other elements into another crystal's structure, with its cell estimated from like compounds, by learned potentials and a fit to DFT's volumes"}, "values": {"mean_charges_e": {"Fr": 0.87, "Mo": 1.82, "Br": -0.45}, "mean_basin_volumes_Å3": {"Fr": 39.8, "Mo": 13.0, "Br": 34.4}}, "ground_state": {"method": "r²SCAN+U+rVV10", "program": "our DFT code", "energy_above_hull_meV_per_atom": 89, "magnetic_order": "ferromagnetic", "kind_of_order_is_decided_in_this_method": false}, "notes_on_the_results": {"notes": ["The remaining notes are on the crystal's structure and ground state.", "The magnetic order is undecided, since the lowest states are too close to rank with confidence.", "The gap depends on the order: in r²SCAN+U+rVV10 and on the same k-points, another state, with opposed spins and no net moment, has a gap that is 0.13 eV wider.", "The gap in r²SCAN+U+rVV10 may be too narrow, but a U on Mo or W can also open a gap in a crystal that is really a metal."]}, "run_times": {"this_property": ["Our DFT code, r²SCAN+U+rVV10 single point with Bader charges (16 atoms, 72 k-points, spin-polarised): 44 s on 16 vCPUs (AMD EPYC)."]}}